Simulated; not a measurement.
{"formula": "MgHfIrZn", "space_group": "F-43m", "property": "optical response and colour of a metal", "method": {"name": "r²SCAN", "program": "dft", "known_error": "In our tests on 21 metals, its reflectance near 633 nm missed the measured one by 4 percentage points in the median, but by 19 to 28 in copper, TiN and AuAl₂, and in an earlier test by 38 in VN."}, "notes": ["The spectrum is that of independent particles, without local fields or spin–orbit coupling. The free electrons' damping isn't calculated, but taken as 0.1 eV. The transitions between bands are smeared by 0.1 eV, and their lifetimes, which would smooth peaks and dips, are left out.", "A reflectance is a flat surface's at normal incidence, and the colour is that of its mirror reflection in daylight. They and ε are means over polarisations. The film is free-standing and has that mean ε, and the sunlight is AM1.5G. The sphere is far smaller than the wavelength, and a value for a range is a mean over photon energy. The dip is the lowest clear local minimum from 390 to 750 nm, and its place is only rough.", "The lowest plasmon is taken as the first energy at which ε₁ rises through zero with an ε₂ under 2, or under 5 if that zero is sharp. The strongest peak of energy loss can lie far higher. Over 8 eV ε₁ often grazes zero, so the plasmon can be many eV wide, and another zero could have counted. Its energy hasn't been tested against measurement."], "values": {"unscreened_plasma_energy_of_free_electrons_eV": 4.82, "lowest_plasmon_eV": 14.06, "interband_onset_eV": null, "reflectance_percent": {"450 nm": 48, "550 nm": 35, "633 nm": 41, "650 nm": 45}, "permittivity_at_633_nm": {"ε1": 0.37, "ε2": 9.7}, "dip_in_reflectance": {"wavelength_nm": 570, "reflectance_percent": 32}, "interband_ε2": {"0.5 eV": 29, "0.75 eV": 18, "1 eV": 29, "1.25 eV": 21, "1.5 eV": 20, "2 eV": 8.7, "3 eV": 16, "5 eV": 10}, "colour_CIELAB": {"L*": 67, "a*": 4, "b*": -13, "C*": 14}, "sunlight_absorbed_by_an_opaque_piece_percent": 47, "daylight_through_a_10_nm_film_percent": 40, "absorption_of_a_small_sphere_in_water_um2_per_um3": {"400 to 700 nm": 13, "700 to 1350 nm": 6.9}, "mean_interband_ε2_from_800_to_2500_nm": 23}, "structure": {"cell": {"a": 6.415}, "sites": [["Mg", "4a", 0, 0, 0], ["Hf", "4b", 0.5, 0.5, 0.5], ["Ir", "4c", 0.25, 0.25, 0.25], ["Zn", "4d", 0.75, 0.75, 0.75]], "relaxed_in": "r²SCAN", "starting_structure": "a calculated one from the Alexandria database"}, "ground_state": {"method": "r²SCAN", "program": "dft", "energy_above_hull_meV_per_atom": 76, "magnetic_order": "none"}, "notes_on_the_results": {"notes": ["The mean ε₁ first rises through zero at 1.94 eV, but with an ε₂ of 10 that is too damped to count as a plasmon. The lowest zero that is sharp, or has little loss, is the plasmon at 14.06 eV.", "Up to 8 eV, the mean ε₂ of the transitions between bands has local peaks of 29 at 1.0 eV, 19 at 2.7 eV and 15 at 4.5 eV. It is already over 1 at 0.3 eV, the lowest energy that is looked at, so no onset is given. A clear window, in which it stays under 1 just above the plasmon, is looked for only where the plasmon lies under 5 eV.", "Between 0.5 and 5 eV, a small sphere of it in water absorbs with its most prominent peak at 3.92 eV, where its cross-section for each volume is 42 μm² per μm³ and ε is −0.95 + 9.2i. The sphere's plasmon needs ε₁ near −3.5 and a small ε₂."]}, "run_times": {"this_property": ["r²SCAN single point with independent-particle optics (4 atoms, 1,024 k-points, 64 bands, k·p interpolation between the k-points): 23 s on 4 vCPUs (Intel Xeon)."]}}